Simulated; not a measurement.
{"formula": "Ag6Au5Ga", "space_group": "C2/m", "property": "orbital make-up of the electronic states", "method": {"name": "r²SCAN, with Löwdin's projections of the states", "program": "our DFT code", "known_error": "In our tests on 61 crystals, our DFT code and VASP agreed within 0.05 eV on a centre and 1 point on a share nine times in ten, but another choice of orbitals often changes a share by 10 to 60% of itself, and typically moves a centre by 0.1 eV, or by 0.3 for an early metal's d and 0.7 for a metal's p."}, "notes": ["Our DFT code projects the states on free atoms' orbitals, made orthogonal by Löwdin's method, and our own script averages over energy, so counts and shares are approximate.", "A shell's centre is the mean energy of the middle 80% of its filled states, over all its element's atoms, and its marks are the means around their 10% and 90% points. Its count includes its share of the bonds, so a formally empty shell has one too.", "Energies are from the Fermi level, and states are counted down to −12 eV, or −17 for Ga 4s and Ga 4p. A shell may have gaps between its marks, so its centre is a mean and needn't be a level. Weight in a distant band can pull a mark far out, and the centre too.", "Densities of states are of both spins, and are converged to about 5%, except beside narrow peaks and in dips. Those at the Fermi level are averaged over about 0.1 eV, so beside a steep edge they take in its tail.", "These states are calculated without spin–orbit coupling, which would split Au 5d."], "caution": "Some of these results are doubtful; see the notes after them.", "values": {"filled_shells": {"Ag 4d": {"electrons_per_atom": 9.9, "centre_eV": -4.82, "lower_mark_eV": -6.3, "upper_mark_eV": -3.2}, "Au 5d": {"electrons_per_atom": 9.8, "centre_eV": -4.45, "lower_mark_eV": -6.3, "upper_mark_eV": -2.7}, "Ga 4s": {"electrons_per_atom": 1.5, "centre_eV": -6.45, "lower_mark_eV": -9.1, "upper_mark_eV": -1.0}, "Ga 4p": {"electrons_per_atom": 2.6, "centre_eV": -3.81, "lower_mark_eV": -7.0, "upper_mark_eV": -0.5}}, "states_at_the_fermi_level_per_eV_per_atom": 0.27, "mean_states_per_eV_per_atom_in_ranges_from_the_fermi_level": {"−1.5 to 0 eV": 0.27, "−0.3 to 0 eV": 0.29, "0 to 0.3 eV": 0.25, "0 to 1.5 eV": 0.26}, "shares_at_the_fermi_level_percent": {"Ga 4p": 14, "Au 5d": 14, "Ag 4d": 8, "Ga 4s": 5, "the rest": 59}, "states_at_the_fermi_level_per_eV_per_atom_of_its_element": {"Ag 4d": 0.041, "Au 5d": 0.091, "Ga 4s": 0.16, "Ga 4p": 0.46}}, "structure": {"cell": {"a": 9.644, "b": 8.648, "c": 5.029, "beta": 99.5}, "sites": [["Ag", "4i", 0.2496, 0, 0.742], ["Ag", "8j", 0.2492, 0.3349, 0.7516], ["Au", "2a", 0, 0, 0], ["Au", "4g", 0, 0.3361, 0], ["Au", "4h", 0, 0.1715, 0.5], ["Ga", "2d", 0, 0.5, 0.5]], "relaxed_in": "r²SCAN", "starting_structure": "a calculated one from the Alexandria database"}, "ground_state": {"method": "r²SCAN", "program": "our DFT code", "energy_above_hull_meV_per_atom": 43, "magnetic_order": "none"}, "notes_on_the_results": {"notes": ["Within 1.5 eV of the Fermi level the density of states, per eV and atom and averaged over about 0.1 eV, is highest (0.30) at −0.25 eV. Within 1.5 eV of the Fermi level it is lowest (0.23) at +1.15 eV.", "The rest of the states lies in shells that aren't named, such as most elements' outer s, or in no orbital, as between the atoms. At the Fermi level it is so large that the named shells are a poor description. Most metals' empty p shells aren't projected on, so their neighbours' counts and shares take in part of that weight."]}, "run_times": {"this_property": ["Our DFT code, r²SCAN single point with density of states (12 atoms, 252 k-points, 1,573-point k-mesh for the density of states): 99 s on 16 vCPUs (Intel Xeon)."]}}